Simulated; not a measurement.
{"formula": "Rb2Cu3Br8", "space_group": "P-1", "property": "relaxed structure and formation energy", "method": {"name": "r²SCAN+rVV10", "program": "dft", "known_error": "On compounds with a large volume per atom in our tests, it missed measured formation enthalpies by 0.06 eV per atom and volumes by 1.7% on average. Its competing phases and elements may have used any of our builds. Put on one zero, their energies agreed within 0.13 meV per atom in nine of ten, but about one magnetic run in fifty ended in another state."}, "notes": ["A learned potential took the relaxation's first steps, and DFT finished it. No distortion of lower symmetry was looked for, except any that an order of spins or orbitals brings, so the crystal may be unstable against one.", "The hull is built from a list of measured and predicted phases of these elements, in the same method. Most of those were relaxed by a learned potential and then loosely by DFT, which in a few left the potential's cell as it was.", "In our tests the cohesive energies of 22 transition metals missed by 0.4 eV per atom on average, and a compound carries its elements' errors in proportion.", "A label such as Cu1 counts that element's sites, in the structure's order.", "The formation energy is relative to bcc Rb, fcc Cu and solid Br₂.", "Our list of phases has no other structure of this formula, so none was compared.", "Its gap is called direct or indirect in the zone of the magnetic cell, which is twice as large as the crystal's primitive cell and folds its bands.", "Without a U, the gap in r²SCAN+rVV10 of a compound with moments on an open d shell can be several times too narrow.", "r²SCAN+rVV10 can choose the wrong magnetic order, or give one to a crystal that really has none."], "values": {"formation_energy_eV_per_atom": -0.888, "energy_above_hull_meV_per_atom": 33, "cohesive_energy_eV_per_atom": 2.88, "band_gap_eV": 0.67, "gap_is_direct": false, "least_direct_gap_eV": 0.77, "density_g_per_cm3": 4.31, "volume_Å3_per_atom": 29.65, "magnetic_order": "antiferromagnetic", "kind_of_order_is_decided_in_this_method": true, "net_moment_μB_per_formula_unit": 0.0, "dimensions_of_bonding": 3, "is_polar": false, "nearest_neighbours_Å": {"Cu–Br": 2.39, "Rb–Br": 3.38}, "neighbours": {"Rb": "8 Br at 3.38 to 3.59 Å", "Cu1": "6 Br (4 at 2.43 and 2 at 3.00 Å) [CuBr₆ octahedron, uneven bonds, angles 86 to 94°]", "Cu2": "5 Br at 2.39 to 2.76 Å [CuBr₅ square pyramid]", "Br1 and Br3": "2 Cu at 2.43 to 2.50 Å (91° apart) and 2 Rb at 3.42 to 3.59 Å", "Br2": "2 Cu at 2.39 and 3.00 Å (130° apart) and 2 Rb at 3.38 Å", "Br4": "2 Cu at 2.45 and 2.76 Å (91° apart) and 2 Rb at 3.38 and 3.45 Å"}, "shortest_distances_of_other_pairs_Å": {"Cu–Cu": 3.5}, "lowest_mixture_of_other_formulas": [{"formula": "RbCuBr3", "space_group": "I4/mcm", "share_of_atoms": 0.769, "formation_energy_eV_per_atom": -1.071, "structure_is_from": "OQMD"}, {"formula": "CuBr2", "space_group": "C2/m", "share_of_atoms": 0.231, "formation_energy_eV_per_atom": -0.422, "structure_is_from": "the Materials Project"}], "energy_above_that_mixture_meV_per_atom": 33}, "structure": {"cell": {"a": 7.145, "b": 7.967, "c": 8.09, "alpha": 67.79, "beta": 64.87, "gamma": 83.25}, "sites": [["Rb", "2i", 0.2017, 0.7224, 0.5342], ["Cu", "1a", 0, 0, 0], ["Cu", "2i", 0.4346, 0.739, 0.9687], ["Br", "2i", 0.06, 0.6898, 0.1733], ["Br", "2i", 0.2237, 0.1261, 0.1765], ["Br", "2i", 0.3289, 0.9956, 0.7348], ["Br", "2i", 0.4942, 0.4918, 0.2315]], "relaxed_in": "r²SCAN+rVV10", "before_relaxation": {"source": "a calculated one from the Alexandria database", "space_group": "C2/m", "cell": {"a": 14.765, "b": 8.541, "c": 7.419, "beta": 106.93}, "sites": [["Rb", "4i", 0.2826, 0, 0.8886], ["Cu", "2a", 0, 0, 0], ["Cu", "4h", 0, 0.3149, 0.5], ["Br", "4i", 0.1537, 0, 0.2238], ["Br", "4i", 0.3725, 0, 0.5069], ["Br", "8j", 0.0655, 0.2199, 0.8117]]}}, "notes_on_the_results": {"notes": ["The crystal's relaxation began in space group C2/m with 13 atoms in the primitive cell, and didn't keep that symmetry.", "Through its 6 Br, Cu1 shares edges with 2 Cu, and corners with 2 Cu (Cu–Br–Cu 130°). Through its 5 Br, Cu2 shares edges with 2 Cu, and a corner with 1 Cu (Cu–Br–Cu 130°). That count leaves out Rb."]}, "run_times": {"relaxation_and_ground_state": ["The learned potential PET-MAD, first guess at the structure, which DFT may not use (13 atoms): 10 s on 4 vCPUs (AMD EPYC).", "r²SCAN+rVV10 single point, 2 runs (13 atoms): 12 s (48 k-points, light settings) and 36 s (24 k-points, spin-polarised) on 4 vCPUs (Intel Xeon).", "r²SCAN+rVV10 single point, 41 runs (spin-polarised): from 9 s (13 atoms, 60 k-points, light settings) to 2.6 min (26 atoms, 126 k-points) on 16 vCPUs, summing to 21 min.", "r²SCAN+rVV10 relaxation, 12 runs (spin-polarised): from 16 s (13 atoms, 48 k-points, 2 steps) to 4.2 min (26 atoms, 60 k-points, 13 steps) on 16 vCPUs, summing to 14 min.", "r²SCAN+rVV10 single point, 17 runs (spin-polarised): from 38 s (13 atoms, 4×4×4 k-mesh, light settings) to 1.9 min (26 atoms, 32 k-points, light settings) on 4 vCPUs (Intel Xeon), summing to 18 min.", "r²SCAN+rVV10 single point, 5 runs (26 atoms, spin-polarised): from 71 s to 2.2 min (both of those: 60 k-points) on 16 vCPUs (Intel Xeon), summing to 9.2 min.", "r²SCAN+rVV10 relaxation, 3 runs (26 atoms, spin-polarised): from 25 s (32 k-points, 2 steps) to 78 s (24 k-points, 6 steps) on 16 vCPUs (Intel Xeon), summing to 2.9 min.", "r²SCAN+rVV10 relaxation (13 atoms, 48 k-points, spin-polarised, 6 steps): 85 s on 4 vCPUs (Intel Xeon).", "r²SCAN+rVV10 single point with band energies, 2 runs (26 atoms, 60 k-points, spin-polarised): 2.5 min (bands at 68 k-points) and 3.1 min (bands at 134 k-points) on 16 vCPUs (Intel Xeon).", "Together these used 15 vCPU-hours."]}}